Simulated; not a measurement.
{"formula": "MnPdZnGa", "space_group": "F-43m", "property": "Bader charges", "method": {"name": "r²SCAN, with Bader's analysis of the density", "program": "our DFT code", "known_error": "In our tests on over 100 crystals, our DFT code's and VASP's mean charges of an element differed by 0.01 e in the median, and by about 0.3 e at most, in perchlorates, where our DFT code's match a calculation with all the electrons."}, "notes": ["A Bader charge is not an oxidation state: in a salt it's usually smaller, and in an alloy it also counts how the atoms share the space.", "Our own script averages the atoms' charges, and gives any maximum of the density on a bond between two like atoms of a non-metal or metalloid to those atoms.", "Electrons between the atoms, as in an electride, count as an atom's unless the density has a maximum there.", "The remaining notes are on the crystal's structure and ground state.", "r²SCAN can give a metal moments that are too large, or that the real one lacks, and can choose the wrong order."], "values": {"mean_charges_e": {"Mn": 0.61, "Pd": -0.82, "Zn": 0.16, "Ga": 0.05}, "mean_basin_volumes_Å3": {"Mn": 12.2, "Pd": 18.1, "Zn": 12.7, "Ga": 14.3}}, "structure": {"cell": {"a": 6.121}, "sites": [["Mn", "4a", 0, 0, 0], ["Pd", "4b", 0.5, 0.5, 0.5], ["Zn", "4c", 0.25, 0.25, 0.25], ["Ga", "4d", 0.75, 0.75, 0.75]], "relaxed_in": "r²SCAN", "starting_structure": "a calculated one from the Alexandria database"}, "ground_state": {"method": "r²SCAN", "program": "our DFT code", "energy_above_hull_meV_per_atom": 51, "magnetic_order": "ferromagnetic"}, "run_times": {"this_property": ["Our DFT code, r²SCAN single point with Bader charges (4 atoms, 15×15×15 k-mesh, spin-polarised): 78 s on 4 vCPUs (Intel Xeon)."]}}